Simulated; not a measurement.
{"formula": "BaSiTeO6", "space_group": "P312", "property": "Bader charges", "method": {"name": "r²SCAN, with Bader's analysis of the density", "program": "our DFT code", "known_error": "In our tests on over 100 crystals, our DFT code's and VASP's mean charges of an element differed by 0.01 e in the median, and by about 0.3 e at most, in perchlorates, where our DFT code's match a calculation with all the electrons."}, "notes": ["A Bader charge is not an oxidation state: in a salt it's usually smaller, and in an alloy it also counts how the atoms share the space.", "Our own script averages the atoms' charges, and gives any maximum of the density on a bond between two like atoms of a non-metal or metalloid to those atoms.", "The values leave out spin–orbit coupling.", "The remaining notes are on the crystal's structure and ground state.", "The gap in r²SCAN is typically 20 to 30% too narrow, by our tests."], "values": {"mean_charges_e": {"Ba": 1.71, "Si": 3.31, "Te": 3.42, "O": -1.41}, "mean_basin_volumes_Å3": {"Ba": 25.7, "Si": 2.6, "Te": 8.7, "O": 14.7}}, "structure": {"cell": {"a": 4.98, "c": 5.849}, "sites": [["Ba", "1a", 0, 0, 0], ["Si", "1d", "1/3", "2/3", 0.5], ["Te", "1f", "2/3", "1/3", 0.5], ["O", "6l", 0.0185, 0.3964, 0.6794]], "relaxed_in": "r²SCAN", "starting_structure": "a calculated one, made by putting other elements into a structure from the Materials Project or the Crystallography Open Database and relaxing it with the learned potential PET-OMat"}, "ground_state": {"method": "r²SCAN", "program": "our DFT code", "energy_above_hull_meV_per_atom": 18, "magnetic_order": "none"}, "run_times": {"this_property": ["Our DFT code, r²SCAN single point with Bader charges (9 atoms, 448 k-points): 12 s on 4 vCPUs (AMD EPYC)."]}}